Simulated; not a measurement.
{"formula": "Tl3Ca2Cl7", "space_group": "Cmmm", "property": "refractive index and optical absorption", "method": {"name": "r²SCAN with spin–orbit coupling, by independent particles, with the shift that would give HSE06's gap without the coupling, and without excitons, local fields or phonons", "program": "dft", "known_error": "In our tests it missed 15 measured gaps of compounds of Tl, Pb or Bi by 0.4 eV on average, mostly too low, and eight refractive indices were 4% too high."}, "notes": ["Each transition is smeared by 0.1 eV, which limits how well an onset is placed.", "In our tests on five halides of Tl or Pb, HSE06's gap with the coupling was 0.4 to 1.0 eV narrower than the measured one.", "The remaining notes are on the crystal's structure and ground state.", "Without spin–orbit coupling, the gap in r²SCAN+rVV10 of a halide of Tl or Pb is typically about 10% too narrow.", "With spin–orbit coupling a gap in r²SCAN+rVV10 is usually too narrow, so it needn't be nearer the real one than the gap without."], "caution": "The crystal's structure or ground state is in some doubt; see the notes after the results.", "structure": {"cell": {"a": 5.352, "b": 25.234, "c": 5.183}, "sites": [["Tl", "2a", 0, 0, 0], ["Tl", "4i", 0, 0.192, 0], ["Ca", "4j", 0, 0.3936, 0.5], ["Cl", "2c", 0.5, 0, 0.5], ["Cl", "4i", 0, 0.3969, 0], ["Cl", "4j", 0, 0.1009, 0.5], ["Cl", "4j", 0, 0.29, 0.5]], "relaxed_in": "r²SCAN+rVV10", "starting_structure": "a calculated one from the Alexandria database"}, "values": {"refractive_index_at_long_wavelengths": 1.89, "electronic_permittivity": 3.58, "refractive_index_at_589_nm": 1.95, "refractive_index_at_589_nm_by_polarisation": {"along a": 1.93, "along b": 1.94, "along c": 1.97}, "birefringence_at_long_wavelengths": 0.029, "birefringence_at_589_nm": 0.033, "abbe_number": 22, "onset_of_direct_absorption_at_1_per_μm_eV": 4.13, "onset_above_band_gap_eV": 0.21, "onset_of_direct_absorption_at_10_per_μm_eV": 4.76, "direct_absorption_at_589_nm_per_μm": 0, "efficiency_of_an_ideal_solar_cell_0.5_μm_thick_by_direct_absorption_percent": 0.0}, "ground_state": {"method": "r²SCAN+rVV10", "program": "dft", "energy_above_hull_meV_per_atom": 81, "magnetic_order": "none"}, "notes_on_the_results": {"notes": ["Every transition is moved up by 0.69 eV, which without the coupling would make the least direct gap 4.32 eV, as in HSE06. The coupling narrows r²SCAN's least direct gap by 0.27 eV, to 3.35 eV, which the shift makes 4.05 eV. It narrows r²SCAN's band gap by 0.35 eV, and the same change turns the 4.27 eV in HSE06 into 3.92 eV.", "Some polarisation reaches 1 per μm at 4.07 eV, and at 4.51 eV all of them do, a spread of 0.44 eV. By axis, it is first reached at 4.07 eV along a, 4.34 eV along b and 4.51 eV along c.", "Up to 11 eV, the mean ε₂, smoothed by 0.1 eV, has peaks of 4.3 at 5.5 eV, 4.3 at 6.9 eV and 4.4 at 7.9 eV.", "Without the coupling, by the same functional and shift, absorption would reach 1 per μm at 4.41 eV, which is 0.14 eV above its band gap of 4.27 eV; the spread between polarisations would be 0.55 eV; the index at 589 nm would be 1.92; the Abbe number would be 25.4; a film's efficiency would be 0.0%.", "The remaining notes are on the crystal's structure and ground state.", "The crystal's strongest bonds, judged by their lengths, formed layers before its relaxation, and now form a three-dimensional network."]}, "run_times": {"this_property": ["r²SCAN single point, 2 runs (12 atoms): 14 s (36 k-points) and 23 s (100 k-points) on 4 vCPUs (Intel Xeon).", "r²SCAN single point with band energies, 3 runs (12 atoms, 36 k-points): from 27 s (bands at 34 k-points) to 31 s (bands at 45 k-points) on 4 vCPUs (Intel Xeon), summing to 89 s.", "HSE06 single point with band energies (12 atoms, 20 k-points, bands at 7 k-points): 13 s on 16 vCPUs (Intel Xeon).", "r²SCAN+SOC single point with band energies (12 atoms, 36 k-points, with a search for the band edges over many further k-points): 14 s on 16 vCPUs (Intel Xeon).", "r²SCAN+SOC single point with independent-particle optics (12 atoms, 60 k-points, 1,620-point k-mesh for the optics, 252 bands): 10 min on 16 vCPUs (Intel Xeon).", "r²SCAN single point with independent-particle optics (12 atoms, 60 k-points, 1,620-point k-mesh for the optics, 126 bands): 61 s on 16 vCPUs (Intel Xeon).", "r²SCAN single point with independent-particle optics (12 atoms, 60 k-points, 126 bands, k·p interpolation between the k-points): 2.1 min on 4 vCPUs (Intel Xeon).", "Together these used 3.4 vCPU-hours."]}}